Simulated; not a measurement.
{"property": "adsorption energy", "adsorbate": "RuCpEt(CO)2", "adsorbate_name": "dicarbonyl(cyclopentadienyl)(ethyl)ruthenium", "adsorbate_formula": "C9H10O2Ru", "surface": "bare β-Mo₂N(001)", "series": ["Adsorption of compounds of Ru on bare β-Mo₂N(001), changing the ligands"], "definition": "The energy of the slab with one adsorbate, less those of the relaxed clean slab and the free adsorbate, so that a negative one means binding. It has no zero-point, thermal or spin–orbit term.", "method": "Plane-wave PAW DFT, with a dipole correction and Gaussian smearing of 0.2 eV, extrapolated to none. r²SCAN+rVV10 relaxed the slabs at a cutoff of 570 eV with a shifted 2×2 mesh, and their energies are single points with a Γ-centred 3×3 mesh. rev-vdW-DF2 and vdW-DF2 each relaxed the lowest structure and its references again, with no search of its own (so a looser form may be lower in it) and with the slab scaled to its own lattice, at 510 eV (570 for vdW-DF2). The free adsorbate is in a box, at Γ with 0.01 eV of smearing, relaxed from a conformer that the learned potential OrbMol chose. The DFT code's cutoffs are the middle of a smooth edge, and its single points have its search for lower electronic states. The slab's runs have no spin, though r²SCAN+rVV10 would lower the clean one's free energy at this smearing by 0.04 eV by making it magnetic, which is probably an artefact.", "slab": "The slab was cut from the bulk crystal, with 4 atomic layers. The lowest 2 are held at the bulk's places. The best arrangements from annealing with the learned potential PET-MAD-S were at most 0.01 eV lower in DFT. Its cell has 64 Mo and 32 N, and one adsorbate on one side, which is 0.69 per nm².", "search": "The learned potential PET-MAD with D3 and another learned potential proposed poses from 240 starts and 48 further moves. DFT took a few steps in 14 trials, and went on to relax 5. The search was for the whole molecule, and didn't look for its reactions, whose products may lie much lower. A further search with PET-MAD, from 80 more starts, let the molecule's ligands slip on its metal, and DFT's trials include its best whole poses. Starts were put in contact, so a barrier may lie between the gas and a structure here.", "known_errors": "Against 5 measured energies of small molecules on RuO₂, IrO₂ and TiN, r²SCAN+rVV10 failed our check. It missed them by 0.47 eV on average (41% of their mean), mostly binding too strongly. The other methods' errors in the energies were 31% in rev-vdW-DF2, 17% in vdW-DF2 and 36% in RPBE. None of those adsorbates had Ru. Against the RPA on its own structures, on Cu, Ru, Mo and TiN, r²SCAN+rVV10 bound molecules more strongly by 0.42 eV on average (44%, in 38 cases), and atoms and radicals by 0.45 eV (12%, in 17). rev-vdW-DF2 did so by 21% and 13%. In 70 random cases, two searches that were at least as thorough as this one differed by over 0.05 eV in five (by up to 1.2 eV, or about 50%), and in a sixth only one of them found a minimum with the molecule whole. So a lower structure is missed in a few per cent or more. In 25 cases, 1.3 to 2 times the area moved the energy by 0.02 eV on average (1%), and 0.19 at most. On ten metallic faces two more held layers moved CO's and O's energies by 0.06 eV on average (2%), and by 0.13 at most.", "notes": ["A ligand has slipped or loosened, so that 4 of the molecule's 8 Ru–C bonds are still near a normal length.", "The energies here count from a higher, metastable form."], "doubts": ["Some of these results are doubtful; see the notes after them."], "adsorption_energy_eV": {"r²SCAN+rVV10": -3.56, "rev-vdW-DF2": -3.16, "vdW-DF2": -1.41}, "agreement": "The 3 functionals agree on the sign. They span 2.15 eV, or 60% of r²SCAN+rVV10's value.", "in_r²SCAN+rVV10": {"geometry": {"about": "A bond here is a distance within 0.4 Å of the sum of two covalent radii, or 0.3 Å with H.", "binding": "Its Ru is bonded to 1 Mo and 1 N of the surface; 3 of its C are each bonded to 2 Mo of the surface; 1 of its O is bonded to 2 Mo of the surface; 2 of its C are each bonded to 1 Mo of the surface; 1 of its O is bonded to 1 Mo of the surface; 2 of its H are each bonded to 1 Mo of the surface. Within the adsorbate 3 Ru–C bonds opened.", "bonds_to_the_surface": {"adsorbate Ru (which had bonds to 8 C) to surface Mo (which had 2 N among its neighbours)": {"ang": [2.58], "bond_index_ICOBI": [0.32]}, "adsorbate C (which had bonds to 1 O and 1 Ru) to surface Mo (which had 3 N among its neighbours)": {"ang": [2.12], "bond_index_ICOBI": [0.7]}, "adsorbate C (which had bonds to 1 O and 1 Ru) to surface Mo (which had 2 N among its neighbours)": {"ang": [2.26], "bond_index_ICOBI": [0.44]}, "adsorbate O (which had bonds to 1 C) to surface Mo (which had 3 N among its neighbours)": {"ang": [2.17, 2.36], "bond_index_ICOBI": [0.37, 0.21]}, "adsorbate C (which had bonds to 2 C, 1 H and 1 Ru) to surface Mo (which had 3 N among its neighbours)": {"ang": [2.27, 2.31, 2.54], "bond_index_ICOBI": [0.37, 0.36, 0.26]}, "adsorbate C (which had bonds to 2 C, 1 H and 1 Ru) to surface Mo (which had 2 N among its neighbours)": {"ang": [2.34, 2.36, 2.44], "bond_index_ICOBI": [0.43, 0.28, 0.23]}, "adsorbate Ru (which had bonds to 8 C) to surface N (which had bonds to 5 Mo)": {"ang": [2.22], "bond_index_ICOBI": [0.25]}, "adsorbate H (which had bonds to 1 C) to surface Mo (which had 3 N among its neighbours)": {"ang": [2.03], "bond_index_ICOBI": [0.12]}}, "height_of_its_lowest_C_over_the_outermost_Mo_and_N_ang": 1.17, "its_most_changed_bonds_free_and_adsorbed_ang": {"Ru–C": [[2.294, 4.062], [2.291, 3.761], [2.29, 3.222], [2.298, 2.687]], "C–O": [[1.152, 1.329], [1.152, 1.196]], "C–H": [[1.078, 1.15], [1.078, 1.126], [1.078, 1.084], [1.079, 1.083]]}, "angles_free_and_adsorbed_deg": {"at its bonded C": [[179.2], [137.5]]}, "largest_move_in_the_slab_but_for_H_ang": {"Mo": 0.23}, "shortest_distance_to_its_periodic_images_ang": 4.41}, "parts_of_the_energy_eV": {"straining_the_slab": 1.09, "straining_the_adsorbate": 6.45, "between_its_periodic_images_without_the_slab": -0.02, "joining_the_two_in_those_shapes": -11.08}, "rVV10's_term_within_the_whole_eV": -1.2, "bader_charges_e": {"net_on_the_adsorbate's_atoms": -2.08, "at_its_closest_bonds_before_and_after": {"adsorbate C (which had bonds to 1 O and 1 Ru)": [0.98, 0.02], "adsorbate Ru (which had bonds to 8 C)": [0.85, 0.75], "surface N (which had bonds to 5 Mo)": [-1.52, -1.49], "adsorbate O (which had bonds to 1 C)": [-1.2, -1.19]}}, "dipole_of_the_free_adsorbate_debye": 3.34, "work_function_clean_and_covered_eV": [3.79, 3.94], "d_band_centre_of_the_clean_site_from_the_fermi_level_eV": {"Mo": -0.34}, "other_relaxed_structures": [{"binding": "Its Ru is bonded to 2 Mo and 1 N of the surface; 4 of its C are each bonded to 2 Mo of the surface; 2 of its O are each bonded to 1 Mo of the surface; 2 of its C are each bonded to 1 Mo of the surface; 1 of its H is bonded to 1 Mo of the surface. Within the adsorbate 4 Ru–C bonds opened.", "closest_bonds": ["adsorbate Ru (which had bonds to 8 C) to surface Mo (which had 3 N among its neighbours), 2.53 Å", "adsorbate Ru (which had bonds to 8 C) to surface Mo (which had 2 N among its neighbours), 2.60 Å"], "energy_from_the_same_zero_eV": -3.47}, {"binding": "1 of its C is bonded to 2 Mo of the surface; 1 of its C is bonded to 1 Mo of the surface; 1 of its O is bonded to 2 Mo of the surface; 1 of its O is bonded to 1 Mo of the surface.", "closest_bonds": ["adsorbate C (which had bonds to 1 O and 1 Ru) to surface Mo (which had 3 N among its neighbours), 2.15 Å", "adsorbate C (which had bonds to 1 O and 1 Ru) to surface Mo (which had 2 N among its neighbours), 2.18 Å"], "energy_from_the_same_zero_eV": -2.94}], "structure": {"about": "In Å, from the slab's nearest atom, with z along the outward normal.", "cell_ang": [[12.014, 0.0, 0.0], [0.0, 12.014, 0.0], [0.0, 0.0, 27.0]], "adsorbate": ["Ru -2.28 5.06 2.07", "C -1.43 3.18 2.99", "C -0.28 2.54 2.33", "C -0.74 1.31 1.70", "C -2.21 1.31 1.79", "C -2.61 2.44 2.60", "H -1.32 3.55 4.00", "H 0.72 2.65 2.73", "H -0.16 0.37 1.99", "H -2.76 0.34 2.00", "H -3.55 2.50 3.12", "C -0.48 6.23 4.23", "C -1.96 5.99 3.97", "H -0.32 6.61 5.25", "H -0.07 6.97 3.54", "H 0.12 5.32 4.12", "H -2.51 6.93 4.00", "H -2.39 5.34 4.74", "C -1.58 6.81 1.30", "O -1.67 8.10 1.58", "C -4.06 5.25 2.24", "O -5.24 5.40 2.24"], "nearest_atoms_of_the_slab": ["Mo 0.00 0.00 0.00", "Mo -0.07 6.03 0.04", "Mo -2.95 -0.07 -0.08", "Mo -3.00 8.74 0.00", "N -1.49 4.30 0.14", "Mo -2.97 5.93 -0.26", "Mo -3.00 2.67 0.11", "Mo -0.03 2.81 0.01", "Mo -5.96 5.79 0.03", "Mo -0.09 8.85 -0.04", "N 1.66 1.36 0.24", "N -4.66 1.33 0.28", "N -1.51 10.42 0.12", "N -4.59 7.37 0.21", "N -7.51 4.39 0.30", "Mo -1.42 7.46 -1.84", "N 1.54 7.39 0.33", "Mo -6.02 2.86 -0.11", "Mo -1.50 1.38 -1.80", "Mo 3.04 2.91 -0.02", "N 0.03 5.86 -2.01", "Mo 3.04 -0.16 -0.10", "Mo -6.04 -0.20 -0.01"]}}, "as_the_other_functionals_relaxed_it": {"rev-vdW-DF2": {"lattice_longer_by_percent": 0.3, "bond_from_its_Ru_to_Mo_ang": 2.59}, "vdW-DF2": {"lattice_longer_by_percent": 2.9, "binding": "Its Ru is bonded to 1 Mo and 1 N of the surface; 3 of its C are each bonded to 2 Mo of the surface; 1 of its O is bonded to 2 Mo of the surface; 1 of its H is bonded to 1 Mo of the surface. Within the adsorbate 4 Ru–C bonds opened.", "bond_from_its_Ru_to_Mo_ang": 2.68}}, "orbital_levels_from_the_vacuum_eV": {"about": "An empty level within 1.2 eV of the vacuum is left out.", "r²SCAN+rVV10": {"free_adsorbate": {"highest_filled": -5.7, "lowest_empty": -1.58}}}, "notes_on_the_results": {"doubts": ["It counts as whole, but has 3 Ru–C bonds stretched by over 18%, and so has gone part of the way to a reaction."]}, "runs_below": "They are those on the slab with its adsorbate, and any that ran out of memory. The references' had like inputs, and are left out with their warnings. The first steps were stopped after six on purpose, which the DFT code can call a failure.", "run_times": ["relaxations with a learned potential, and not DFT (118 atoms): 48 s on one shared H100.", "search for poses with the learned potential PET-MAD-S 1.6.0 and D3, 2 runs (118 atoms): 1,824 to 1,979 s each on 16 vCPUs (AMD EPYC).", "r²SCAN+rVV10 first steps from several poses in the DFT code, 4 runs (118 atoms): 1,002 to 2,712 s each on 8 vCPUs (Intel Xeon).", "r²SCAN+rVV10 relaxation, 6 runs (118 atoms): 609 to 1,229 s each on 8 vCPUs (AMD EPYC, Intel Xeon).", "r²SCAN+rVV10 single point, 3 runs (118 atoms): 415 to 922 s each on 16 vCPUs (AMD EPYC).", "rev-vdW-DF2 relaxation (118 atoms): 961 s on 8 vCPUs (Intel Xeon).", "rev-vdW-DF2 single point (118 atoms): 94 s on 16 vCPUs (AMD EPYC).", "vdW-DF2 relaxation (118 atoms): 955 s on 8 vCPUs (AMD EPYC).", "vdW-DF2 single point (118 atoms): 137 s on 16 vCPUs (AMD EPYC)."]}